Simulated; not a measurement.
{"formula": "CsLi3Cl4", "space_group": "Cmcm", "property": "band gap", "method": {"name": "HSE06, without phonons or spin–orbit coupling, but for the values that name the coupling", "program": "dft"}, "values": {"band_gap_eV": 6.77, "gap_type": "direct", "valence_top_at": "Γ", "conduction_bottom_at": "Γ", "least_direct_gap_eV": 6.77, "band_gap_with_spin_orbit_eV": 6.76}, "structure": {"cell": {"a": 4.514, "b": 31.326, "c": 5.226}, "sites": [["Cs", "4c", 0, 0.1535, 0.25], ["Li", "4c", 0, 0.033, 0.25], ["Li", "4c", 0, 0.2738, 0.25], ["Li", "4c", 0, 0.4269, 0.25], ["Cl", "4c", 0, 0.3494, 0.25], ["Cl", "4c", 0, 0.5641, 0.25], ["Cl", "4c", 0, 0.7432, 0.25], ["Cl", "4c", 0, 0.9572, 0.25]], "relaxed_in": "r²SCAN", "starting_structure": "a calculated one from the Materials Project"}, "ground_state": {"method": "r²SCAN", "program": "dft", "energy_above_hull_meV_per_atom": 18, "band_gap_eV": 6.18, "magnetic_order": "none"}, "notes_on_the_results": {"notes": ["The gap with spin–orbit coupling is HSE06's, less the 0.01 eV that the coupling takes from the gap in r²SCAN on this structure."], "on_the_method": {"known_error": "In our tests on 19 halides to which it gave over 6 eV, HSE06 was 2 eV narrower than the measured gap on average."}}, "run_times": {"this_property": ["HSE06 single point with band energies (16 atoms, 20 k-points, bands at 3 k-points): 8 s on 16 vCPUs (AMD EPYC).", "r²SCAN+SOC single point with band energies (16 atoms, 30 k-points, with a search for the band edges over many further k-points): 17 s on 16 vCPUs (Intel Xeon).", "Together these used 6.7 vCPU-minutes.", "Of these, the runs added for a study of the band edges with spin–orbit coupling (methods run: r²SCAN+SOC) used 4.5 vCPU-minutes.", "A calculation may also rest on runs that weren't added for it."]}}